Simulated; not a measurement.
{"formula": "In2HfF11", "space_group": "Ibam", "property": "electric field gradients and quadrupole couplings", "method": {"name": "r²SCAN", "program": "dft", "known_error": "In our tests on 74 crystals, none a known magnet or with a U, 83 quadrupole couplings lay typically 10% from the measured ones, but small ones can be far off, and in four salts with nearly degenerate d orbitals Fe's Mössbauer splittings were mostly 1.6 to 3 times too large."}, "notes": ["The gradients are for atoms at rest. Vzz is the tensor's principal value of largest size. A coupling is the size of eQVzz/h, for the isotope's tabulated quadrupole moment Q (Stone, IAEA, INDC(NDS)-0833, 2021). A site's number counts its element's sites in the structure's order.", "Spin–orbit coupling is left out, which can move the gradients at and beside In and Hf. In our tests it moved some heavy elements' by next to nothing, and Bi's in Bi₂Se₃ by over half.", "The gradients are those of the magnetic state, whose order, uneven filling of the orbitals or slight distortion can give a site a gradient or an asymmetry that the structure's symmetry forbids. Where it makes a site's atoms differ, the largest is given. An NQR line leaves out the hyperfine field of that order, which would split it.", "The remaining notes are on the crystal's structure and ground state.", "Where the moments lie on non-metals, the gap in r²SCAN can be far narrower than a hybrid functional's.", "r²SCAN can choose the wrong magnetic order, or give one to a crystal that really has none."], "caution": "The crystal's structure or ground state is in some doubt; see the notes after the results.", "values": {"sites": {"In": {"Vzz_1e21_V_per_m2": -6.22, "asymmetry": 0.68, "Vzz_axis": "at 43° to its shortest bond (to F)", "isotope": "115In", "quadrupole_coupling_size_MHz": 116, "highest_NQR_line_MHz": 18.6}, "Hf": {"Vzz_1e21_V_per_m2": 16.7, "asymmetry": 0.58, "isotope": "177Hf", "quadrupole_coupling_size_MHz": 1361, "highest_NQR_line_MHz": 281}, "F1": {"Vzz_1e21_V_per_m2": 27.6, "asymmetry": 0.44}, "F2": {"Vzz_1e21_V_per_m2": 13.2, "asymmetry": 0.78}, "F3": {"Vzz_1e21_V_per_m2": 12.8, "asymmetry": 0.23}, "F4": {"Vzz_1e21_V_per_m2": 12.9, "asymmetry": 0.2}}}, "structure": {"cell": {"a": 7.791, "b": 9.784, "c": 10.275}, "sites": [["In", "8j", 0.1661, 0.305, 0], ["Hf", "4a", 0, 0, 0.25], ["F", "4d", 0.5, 0, 0], ["F", "8j", 0.1067, 0.6897, 0], ["F", "16k", 0.0973, 0.1662, 0.1457], ["F", "16k", 0.2078, 0.0728, 0.3638]], "relaxed_in": "r²SCAN", "starting_structure": "a calculated one from the Alexandria database"}, "ground_state": {"method": "r²SCAN", "program": "dft", "energy_above_hull_meV_per_atom": 83, "magnetic_order": "ferromagnetic", "kind_of_order_is_decided_in_this_method": false}, "notes_on_the_results": {"notes": ["By Löwdin's projections, In's p orbital along the axis of Vzz holds 0.34 electrons, and the two across it 0.30 each on average. These counts move charge from anions to cations, so they compare only between sites with like neighbours, and to about 0.03 electron. In our tests an imbalance of under 0.2 electron followed the gradient poorly.", "The remaining notes are on the crystal's structure and ground state.", "The magnetic order is undecided, since the lowest states are too close to rank with confidence."]}, "run_times": {"this_property": ["r²SCAN single point with electric field gradients (28 atoms, 128 k-points, spin-polarised): 35 s on 16 vCPUs (AMD EPYC).", "r²SCAN single point (28 atoms, 128 k-points, spin-polarised): 34 s on 16 vCPUs (AMD EPYC).", "Together these used 18 vCPU-minutes."]}}